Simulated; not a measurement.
{"formula": "YInO3", "space_group": "P6_3/mmc", "property": "band gap", "method": {"name": "HSE06, without phonons or spin–orbit coupling, but for the values that name the coupling", "program": "dft", "known_error": "In our tests on 31 oxides and halides of Zn, Cd, Ga, In, Ge, Sn or Sb, HSE06's gap was nearly always narrower than the measured one, by 0.55 eV on average."}, "notes": ["HSE06's band edges were sought on its k-mesh, at points where the ground state's bands lie at or near their edges, and where its own levels pointed to a narrower gap. So a place that symmetry doesn't fix is usually taken from those bands, and is only rough.", "Coordinates of k are in the reciprocal axes of the conventional cell."], "caution": "The crystal's structure or ground state is in some doubt; see the notes after the results.", "values": {"band_gap_eV": 3.58, "gap_type": "indirect", "valence_top_at": "near k = (0.2, 0.2, 0)", "conduction_bottom_at": "Γ", "least_direct_gap_eV": 3.96, "least_direct_gap_at": "Γ", "band_gap_with_spin_orbit_eV": 3.58}, "measured": ["Measured on YInO3 (P63cm): band gap 3.8 eV (powder, diffuse reflectance edge)."], "structure": {"cell": {"a": 3.639, "c": 12.33}, "sites": [["Y", "2a", 0, 0, 0], ["In", "2c", "1/3", "2/3", 0.25], ["O", "2b", 0, 0, 0.25], ["O", "4f", "1/3", "2/3", 0.0789]], "relaxed_in": "r²SCAN", "starting_structure": "a calculated one from the Alexandria database"}, "ground_state": {"method": "r²SCAN", "program": "dft", "energy_above_hull_meV_per_atom": 26, "band_gap_eV": 2.64, "magnetic_order": "none"}, "notes_on_the_results": {"notes": ["Spin–orbit coupling doesn't change the gap in r²SCAN on this structure, and so is taken not to change HSE06's.", "The remaining notes are on the crystal's structure and ground state.", "Another structure of this formula, a measured one (COD 4031663) in space group P6_3cm, lies 22 meV per atom below the crystal."]}, "run_times": {"this_property": ["HSE06 single point with band energies (10 atoms, 98 k-points, bands at 6 k-points): 16 s on 16 vCPUs (AMD EPYC).", "r²SCAN+SOC single point with band energies (10 atoms, 98 k-points, with a search for the band edges over many further k-points): 6 s on 16 vCPUs (AMD EPYC).", "Together these used 5.9 vCPU-minutes.", "Of these, the runs added for a study of the band edges with spin–orbit coupling (methods run: r²SCAN+SOC) used 96 vCPU-seconds.", "A calculation may also rest on runs that weren't added for it."]}}